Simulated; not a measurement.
{"formula": "Rb2TbTmTe4", "space_group": "P2/m", "property": "Bader charges", "method": {"name": "r²SCAN+rVV10, with Bader's analysis of the density", "program": "our DFT code", "known_error": "In our tests on ten compounds of lanthanides with 4f in the core, our DFT code's charge on the lanthanide was 0.03 to 0.08 e higher than VASP's, and no other element's differed by more."}, "notes": ["A Bader charge is not an oxidation state: in a salt it's usually smaller, and in an alloy it also counts how the atoms share the space.", "Our own script averages the atoms' charges, and gives any maximum of the density on a bond between two like atoms of a non-metal or metalloid to those atoms.", "The values leave out spin–orbit coupling.", "The remaining notes are on the crystal's structure and ground state.", "Tb and Tm are calculated as trivalent, with their 4f electrons held in the core, so those moments and levels are left out. Their PAW files are pslibrary's, regenerated with an added f projector that was set by agreement with VASP.", "Tm's empty 4f level may really lie below the conduction band, and narrow the gap.", "The ground state leaves out spin–orbit coupling, which may narrow its gap.", "The gap in r²SCAN+rVV10 is typically 20 to 30% too narrow, by our tests."], "values": {"mean_charges_e": {"Rb": 0.77, "Tb": 1.79, "Tm": 1.82, "Te": -1.29}, "mean_basin_volumes_Å3": {"Rb": 29.5, "Tb": 18.4, "Tm": 16.8, "Te": 49.1}}, "structure": {"cell": {"a": 7.728, "b": 4.461, "c": 8.816, "beta": 106.98}, "sites": [["Rb", "1a", 0, 0, 0], ["Rb", "1e", 0.5, 0.5, 0], ["Tb", "1f", 0, 0.5, 0.5], ["Tm", "1g", 0.5, 0, 0.5], ["Te", "2m", 0.2375, 0, 0.7016], ["Te", "2n", 0.2703, 0.5, 0.3002]], "relaxed_in": "r²SCAN+rVV10", "starting_structure": "a calculated one from the Alexandria database"}, "ground_state": {"method": "r²SCAN+rVV10", "program": "our DFT code", "energy_above_hull_meV_per_atom": 0, "magnetic_order_without_4f_moments": "none"}, "run_times": {"this_property": ["Our DFT code, r²SCAN+rVV10 single point with Bader charges (8 atoms, 140 k-points): 56 s on 4 vCPUs (Intel Xeon)."]}}